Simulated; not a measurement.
{"formula": "CsICl2", "space_group": "R-3m", "property": "Bader charges", "method": {"name": "r²SCAN+rVV10, with Bader's analysis of the density", "program": "our DFT code", "known_error": "In our tests on over 100 crystals, our DFT code's and VASP's mean charges of an element differed by 0.01 e in the median, and by about 0.3 e at most, in perchlorates, where our DFT code's match a calculation with all the electrons."}, "notes": ["A Bader charge is not an oxidation state: in a salt it's usually smaller, and in an alloy it also counts how the atoms share the space.", "Our own script averages the atoms' charges, and gives any maximum of the density on a bond between two like atoms of a non-metal or metalloid to those atoms.", "The values leave out spin–orbit coupling.", "The remaining notes are on the crystal's structure and ground state.", "A crystal with this formula and space group has been made, but this one began from another, predicted structure, and needn't have the same arrangement of atoms.", "The gap of a halide in r²SCAN+rVV10 is typically 25 to 35% too narrow, by our tests.", "With spin–orbit coupling a gap in r²SCAN+rVV10 is usually too narrow, so it needn't be nearer the real one than the gap without."], "values": {"mean_charges_e": {"Cs": 0.89, "I": 0.28, "Cl": -0.59}, "mean_basin_volumes_Å3": {"Cs": 38.7, "I": 46.7, "Cl": 34.1}}, "structure": {"cell": {"a": 5.716, "c": 21.697}, "sites": [["Cs", "3a", 0, 0, 0], ["I", "3b", 0, 0, 0.5], ["Cl", "6c", 0, 0, 0.3818]], "relaxed_in": "r²SCAN+rVV10", "starting_structure": "a calculated one from the Alexandria database"}, "ground_state": {"method": "r²SCAN+rVV10", "program": "our DFT code", "energy_above_hull_meV_per_atom": 104, "magnetic_order": "none"}, "notes_on_the_results": {"notes": ["The basins leave out 25% of the cell, where the density is under 0.001 electrons per bohr³.", "The remaining notes are on the crystal's structure and ground state.", "The crystal lies 104 meV per atom above another structure of this formula, a measured one (COD 2106471) in space group R-3m too but with its atoms arranged differently."]}, "run_times": {"this_property": ["Our DFT code, r²SCAN+rVV10 single point with Bader charges (4 atoms, 196 k-points): 11 s on 4 vCPUs (Intel Xeon)."]}}